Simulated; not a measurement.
{"defect": "a vacancy of O", "passivant": "F", "place": "0.4 Å into the amorphous Al₂O₃ from interface 2, amorphous In₃GaZn₂O₈ over amorphous Al₂O₃", "stack": "amorphous Al₂O₃ on amorphous In₃GaZn₂O₈", "series": ["the passivants of one O vacancy (at O214, a vacancy of O) in a stack of amorphous Al₂O₃ on amorphous In₃GaZn₂O₈, by the passivant", "F, at the vacancy that O214 leaves in a stack of amorphous Al₂O₃ on amorphous InGa₃Zn₂O₈, and in stacks made from the same glass, by the channel's share of In among In and Ga"], "model": "The clean cell has 270 atoms and is 11.0 × 11.0 Å in the plane. It repeats 15 Å of amorphous In₃GaZn₂O₈ and 12 Å of amorphous Al₂O₃, with no vacuum. The periodic stack has 15 Å of amorphous In₃GaZn₂O₈ and 12 Å of amorphous Al₂O₃, with two abrupt interfaces and no hydrogen. Both glasses were melted and quenched together, with walls to keep their cations from mixing, on the learned potential NEP89, and then annealed on the learned potential PET-MAD, while a restraint kept the layers from polarising along the normal. This one was chosen from 8 that r²SCAN relaxed, by their energies, gaps, built-in fields and odd coordinations. It was quenched as InGaZnO₄, and In then replaced half of the Ga, evenly in depth and on the sites with more neighbours. r²SCAN aged it by keeping whichever of 882 local disturbances lowered it, and relaxed its atoms and its period at a fixed area. The glass rearranged on that replacement, with atoms moving by up to 2.1 Å, so a site may have other neighbours than in the InGaZnO₄ stack. It is one model of many possible local structures.", "method": "Plane-wave PAW DFT in our DFT code, with waves that fade out about a cutoff of 510 eV and end at 561, the one k-point (¼, ¼, ¼) and 0.01 eV of Gaussian smearing. The meta-GGA r²SCAN and the screened hybrid HSE06 each relaxed all the atoms, at a fixed lattice. The learned potential PET-MAD, which knows no charge, relaxed 136 starts of the bare defect and 48 with the passivant, and proposed their forms. Rough neutral single points, and then the relaxed states' orbitals, suggested which charges could be stable with the Fermi level between about -0.5 and 3.9 eV on HSE06's scale below. No charge past ±4 was tried, nor past ±2 in a cell that differs from the clean one only by an O atom or an added H. r²SCAN relaxed the likeliest forms, and any that were built by rule, with the charge +2, +1 or 0 when bare and +1 or 0 with the passivant. In each charge that the bare defect or the passivated one held, it also relaxed any new form among the lowest two that another learned potential found from those forms and 32 or more distortions. For the bare and the passivated defect that search had two rounds, whose starts and forms are counted together, repeats included. The second had more and other distortions, and handed up to twice as many forms to r²SCAN. HSE06 relaxed the lowest of them, and further starts. Each charge's lowest state was then solved again with a free spin and a search for lower electronic states. A charge counts only if it stays at the defect, and its periodic images are removed by this study's own solution of Komsa and Pasquarello's model for layered dielectrics. The single points are only of the charges that HSE06 holds. So small a cell can't show a shallow level. A layer's band edges are calculated apart, in the same functional on a k-mesh, and lined up by the potential at its inner atoms. They are the bulk material's, and lack a thin layer's confinement, though a monolayer's are those of the lone sheet. A crystal's have r²SCAN's shift from spin–orbit coupling, which nothing else has, and a glass's lie in the tails of its bands. No energy has vibrations or temperature.", "known_errors": "Against 10 measured activation energies of H₂'s reaction with dangling bonds and of the H's loss, with zero-point terms, HSE06 was 0.35 eV off on average (16% of their size). That missed our marks, but beat predicting no change between like cases. The others' mean misses were: HISS 0.36 eV (17%), r²SCAN 0.39 eV (18%). At the Si and Ge of a channel, its barriers counted from H₂ in the gas were on average 0.33 eV too low (21%), and its energies to free an H atom 0.48 eV too high (18%). Some of the measured barriers count from H₂ dissolved in the oxide, which could move that first error by 0.1 eV (6%) either way. Those are all in Si, SiGe, SiC or SiO₂, and no other material's, passivant's or step's energy was checked. r²SCAN's anharmonic X–H stretches were on average 2.6% from 12 measured ones, some of them on free surfaces. That failed our check, as it did no better between like cases than predicting no change. Against 10 measured levels of dangling bonds at Si and SiC under SiO₂, HSE06 was 0.58 eV off on average (28% of the gap). That failed our check, as it did no better between like cases than predicting no change. On Si its +1/0 levels were on average 0.31 eV too low (28%), and its 0/−1 levels 0.13 eV too high (12%). On SiC those of a C adatom over a second-layer C, which may not be the measured centre, were 2.01 eV too high (62%). Against 46 measured levels of main-group defects in bulk crystals, placed in the middle of such stacks' channels, HSE06 gave a value for 43, and was 0.13 eV off on average (7% of the gap). That missed our marks, but beat predicting no change between like cases. Against 24 measured levels of transition metals placed likewise, HSE06 was 0.18 eV off on average (13% of the gap). That passed our check. Against 9 measured levels in insulators, which are less surely assigned, HSE06 gave a value for 7, and was 0.54 eV off on average (8% of the insulator's calculated gap), mostly too low. That missed our marks, but beat predicting no change between like cases. Against 36 measured valence offsets at insulators, HSE06 was 0.73 eV off on average (36% of their size), mostly too low. That missed our marks, but beat predicting no change between like cases. HSE06's isotropic hyperfine couplings were a median of 22% from 9 measured ones. That missed our marks, but beat predicting no change between like cases. A 4×4 k-mesh moved r²SCAN's formation energies of seven defects by up to 0.03 eV (about 1%) in a stack on Si that is 12 Å wide, and a Si vacancy's by 0.18 eV (about 5%) in one of 11 Å. The search for forms had one round unless the method says two, and it can miss a lower one, above all in a glass. After one round, a harder search put some charge over 0.1 eV lower in r²SCAN in 18 of 70 random defects, by 0.55 eV on average (19% of those formation energies) and up to 1.3. After two, a third round did so in 8 of 50 others, by 0.47 eV on average (23% of those formation energies) and up to 1.0. A state with fewer than two unpaired electrons had our DFT code's light search for lower electronic states, and its standard one lowered none of 180 such states. In 139 defects, VASP's r²SCAN levels on the same structures differed by 0.02 eV on average (0.8% of the first layer's HSE06 gap). In 73 cases drawn at random, a wider search from another seed found a passivated form over 0.1 eV lower in r²SCAN for 21, by up to 3.44 eV (74% of its binding energy). In 69 cases, VASP's r²SCAN binding energy on the same structures differed by 0.03 eV on average (0.5%).", "notes": ["The lone interstitial: In HSE06's charge −1 it brings the new bonds Al154–F271, Al161–F271 and Al170–O222.", "Bare: In r²SCAN charge +2 lies 0.45 eV lower, by its relaxation alone, once the defect has moved to a site nearby, which isn't counted here.", "Bare: In HSE06 these atoms have left their sites in the clean stack, by up to 1.5 Å: in charge +2, +1 and 0, Al148. The energies and levels of such a charge include that rearrangement.", "Bare: In HSE06's charge +2 the stack has rebonded well beyond the defect, and an atom over 5 Å away has moved by over 1 Å. Its energy and levels include that rearrangement.", "Bare: No vacancy was annealed. An ionic glass can close up around an ionised one, so charge +2 may reach lower forms, which would raise its levels. In two bulk cells of amorphous IGZO, anneals gained 0.5 to 0.9 eV, though much of that may have been the glass's own ageing.", "Bare: The defect may have further levels in its own layer's wider gap, since a charge whose orbital lies in the bands of amorphous In₃GaZn₂O₈ can't be kept on it here.", "Bare: At a level outside the gap of amorphous In₃GaZn₂O₈, one of the two charges would in time give its carrier to those bands. It stays at the defect here, since this thin cell's gap is wider or its own atoms hold it.", "With the passivant: In HSE06 these atoms have left their sites in the clean stack, by up to 1.6 Å: in charge +1, Al148. The energies and levels of such a charge include that rearrangement.", "With the passivant: Other charges were tried only in r²SCAN, which gave none that HSE06 took up. This cell can't show a shallow level.", "With the passivant: The defect may have further levels in its own layer's wider gap, since a charge whose orbital lies in the bands of amorphous In₃GaZn₂O₈ can't be kept on it here."], "conventions": "Edges, levels and orbitals count from each functional's own valence edge of amorphous In₃GaZn₂O₈, where that layer comes nearest to the bare defect, though a lone interstitial inside that layer counts from the edge at its own place. A built-in field makes that edge vary with depth, which moves any energy that changes the charge. A binding energy is what it takes to remove the passivant, and a reaction energy is negative where passivation gives energy off. An energy at an edge or at mid-gap has the Fermi level there in amorphous In₃GaZn₂O₈, and each defect in its lowest held charge. Atoms keep their numbers in the clean stack, added ones follow those, and z runs across the layers. Each near atom is at its periodic image nearest the defect, so a bond may cross the cell's edge. An IAO charge is an atom's charge in our DFT code's intrinsic atomic orbitals.", "band_edges_eV": {"HSE06": {"amorphous In₃GaZn₂O₈": {"valence": 0.0, "conduction": 2.26}, "amorphous Al₂O₃": {"valence": -0.49, "conduction": 4.94}}, "HISS": {"amorphous In₃GaZn₂O₈": {"valence": 0.0, "conduction": 3.19}, "amorphous Al₂O₃": {"valence": -0.59, "conduction": 5.92}}, "TASK": {"amorphous In₃GaZn₂O₈": {"valence": 0.0, "conduction": 2.07}, "amorphous Al₂O₃": {"valence": -0.62, "conduction": 5.5}}, "r²SCAN": {"amorphous In₃GaZn₂O₈": {"valence": 0.0, "conduction": 1.18}, "amorphous Al₂O₃": {"valence": -0.5, "conduction": 3.88}}}, "binding_energy_eV": {"against a free F atom": {"with both in charge +1": {"HSE06": 6.34, "HISS": 6.65, "r²SCAN": 6.56}, "at the valence edge": {"HSE06": 2.97, "HISS": 2.66, "r²SCAN": 4.13}, "at mid-gap": {"HSE06": 4.1, "HISS": 4.25, "r²SCAN": 4.72}, "at the conduction edge": {"HSE06": 5.23, "HISS": 5.84, "r²SCAN": 5.31}}}, "reaction_energy_at_mid-gap_eV": {"exchanging atoms with F₂ molecules": {"HSE06": -3.32, "HISS": -3.6, "r²SCAN": -3.87}}, "effect on the gap of amorphous In₃GaZn₂O₈": {"bare, it has the charge +2 across the gap, as a fixed charge or an ionised donor; with the passivant, it has the charge +1 across the gap, as a fixed charge or an ionised donor": ["HSE06", "HISS", "r²SCAN"]}, "lowest_held_charges_as_the_Fermi_level_rises_through_that_gap": {"bare": {"HSE06": ["+2"], "HISS": ["+2"], "TASK": ["+2", "0"], "r²SCAN": ["+2"]}, "passivated": {"HSE06": ["+1"], "HISS": ["+1"], "r²SCAN": ["+1"]}}, "charge_transition_levels_eV": {"bare": {"+2/+1, which are never the lowest together in HSE06": {"HSE06": 3.37, "HISS": 4.0, "TASK": 2.53, "r²SCAN": 2.43}, "+2/0": {"HSE06": 2.69, "HISS": 3.28, "TASK": 1.99, "r²SCAN": 1.82}, "+1/0, which are never the lowest together in HSE06": {"HSE06": 2.0, "HISS": 2.57, "TASK": 1.45, "r²SCAN": 1.21}}, "passivated": "No deep level was found."}, "agreement_of_the_functionals": {"spread_of_the_binding_energy_at_mid-gap": "0.62 eV, or 15% of HSE06's binding energy", "all_give_the_reaction_with_the_elements_one_sign": true, "all_give_one_effect_on_the_gap": true}, "bare_at_mid-gap_in_HSE06": [{"charge": "+2", "net_spin_moment_mu_B": 0, "atoms": [{"atom": "Al177", "bonds_angstrom": {"O194": 1.743, "O267": 1.757, "O222": 1.765, "O114": 1.851}, "bond_angles_degrees": [84.0, 97.3, 103.8, 109.7, 119.5, 136.8], "iao_charge": 1.39, "iao_charge_in_the_clean_stack": 1.36}, {"atom": "Al148", "bonds_angstrom": {"O80": 1.802, "O209": 1.844, "O197": 1.845, "O222": 1.916}, "bond_angles_degrees": [89.0, 95.3, 97.9, 99.4, 109.4, 160.6], "iao_charge": 1.3, "iao_charge_in_the_clean_stack": 1.27}, {"atom": "In28", "bonds_angstrom": {"O114": 2.058, "O76": 2.067, "O94": 2.094, "O77": 2.192, "O80": 2.23}, "iao_charge": 1.22, "iao_charge_in_the_clean_stack": 1.25}, {"atom": "In32", "bonds_angstrom": {"O256": 2.032, "O209": 2.053, "O135": 2.123, "O257": 2.265, "O109": 2.331}, "iao_charge": 1.27, "iao_charge_in_the_clean_stack": 1.23}, {"atom": "O80", "bonds_angstrom": {"Al148": 1.802, "In26": 2.096, "In28": 2.23}, "bond_angles_degrees": [104.2, 109.6, 137.5], "iao_charge": -0.89, "iao_charge_in_the_clean_stack": -0.93}, {"atom": "Zn46", "bonds_angstrom": {"O65": 1.979, "O128": 1.997, "O77": 2.036, "O92": 2.2}, "bond_angles_degrees": [82.4, 90.0, 91.6, 117.9, 137.4, 144.3], "iao_charge": 1.52, "iao_charge_in_the_clean_stack": 1.54}, {"atom": "O114", "bonds_angstrom": {"Al181": 1.777, "Al177": 1.851, "In28": 2.058}, "bond_angles_degrees": [94.2, 114.5, 144.7], "iao_charge": -0.88, "iao_charge_in_the_clean_stack": -0.99}, {"atom": "O136", "bonds_angstrom": {"Al185": 1.747, "Al143": 1.847, "Zn55": 1.925}, "bond_angles_degrees": [117.1, 118.5, 119.7], "iao_charge": -1.02}], "distances_across_the_defect_angstrom": {"Al177–Al148": 3.03, "Al177–In28": 3.29, "Al148–In28": 3.76}, "new_bonds_angstrom": {"Ga15–O203": 2.21, "In28–O80": 2.23, "Zn46–O77": 2.04, "Zn46–O128": 2.0, "O114–Al177": 1.85, "Al148–O222": 1.92}, "broken_bonds_angstrom": {"In32–O80": 3.51, "Zn46–O114": 3.78, "Zn46–O136": 3.22, "Zn49–O80": 3.0, "O94–Al148": 3.76, "O97–Al187": 3.04, "Al159–O249": 2.58, "Al165–O222": 3.51}, "largest_move_of_a_host_atom_angstrom": {"within 5 Å": 1.4, "beyond": 1.14}, "included_correction_for_periodic_images_eV": 0.23}], "passivated_in_HSE06": [{"charge": "+1", "net_spin_moment_mu_B": 0, "atoms": [{"atom": "F271", "bonds_angstrom": {"Al177": 1.703, "In28": 2.158}, "bond_angles_degrees": [141.3], "iao_charge": -0.51}, {"atom": "Zn49", "bonds_angstrom": {"O94": 1.937, "O109": 1.965, "O80": 2.047, "O63": 2.142}, "bond_angles_degrees": [94.3, 94.6, 105.9, 116.1, 116.3, 130.7], "iao_charge": 1.51, "iao_charge_in_the_clean_stack": 1.52}, {"atom": "O88", "bonds_angstrom": {"Ga16": 1.844, "Ga15": 1.879, "Zn51": 1.98}, "bond_angles_degrees": [104.0, 109.3, 124.2], "iao_charge": -0.93, "iao_charge_in_the_clean_stack": -0.97}, {"atom": "O94", "bonds_angstrom": {"Al155": 1.773, "Zn49": 1.937, "In28": 2.096}, "bond_angles_degrees": [96.6, 121.5, 141.0], "iao_charge": -0.99, "iao_charge_in_the_clean_stack": -0.95}, {"atom": "Al148", "bonds_angstrom": {"O209": 1.806, "O197": 1.963, "O69": 2.012, "O222": 2.039, "O123": 2.067, "O80": 2.104}, "iao_charge": 1.29, "iao_charge_in_the_clean_stack": 1.27}, {"atom": "O97", "bonds_angstrom": {"Al165": 1.766, "Al170": 1.791, "In9": 2.167}, "bond_angles_degrees": [106.6, 120.1, 133.3], "iao_charge": -0.89, "iao_charge_in_the_clean_stack": -0.86}, {"atom": "Al187", "bonds_angstrom": {"O99": 1.761, "O92": 1.763, "O251": 1.819, "O249": 1.833}, "bond_angles_degrees": [91.5, 98.2, 111.1, 113.8, 118.2, 118.8], "iao_charge": 1.35, "iao_charge_in_the_clean_stack": 1.33}, {"atom": "O124", "bonds_angstrom": {"Al173": 1.697, "Al190": 1.85, "Al152": 1.855}, "bond_angles_degrees": [92.6, 117.2, 142.2], "iao_charge": -0.91, "iao_charge_in_the_clean_stack": -0.89}], "new_bonds_angstrom": {"In28–F271": 2.16, "O69–Al148": 2.01, "O73–Al151": 1.96, "O123–Al148": 2.07, "Al148–O222": 2.04, "Al177–F271": 1.7}, "broken_bonds_angstrom": {"Zn49–O88": 2.87, "O94–Al148": 4.26, "O97–Al187": 2.9, "O124–Al155": 2.67, "Al151–O233": 2.57, "Al165–O222": 3.31}, "largest_move_of_a_host_atom_angstrom": {"within 5 Å": 1.64, "beyond": 0.75}, "included_correction_for_periodic_images_eV": 0.13, "near_atoms_angstrom": {"F271": [0.0, 0.0, 0.0], "Al177": [-0.52, -0.53, -1.53], "In28": [-0.59, 1.3, 1.62], "O222": [0.75, -1.68, -1.8], "O80": [2.44, -0.4, 0.99], "O194": [-2.21, -0.92, -1.22], "O267": [-0.73, 0.94, -2.47], "O76": [-0.34, -0.45, 2.69], "O114": [-2.34, 1.48, 0.58], "O94": [1.04, 2.45, 0.99], "Al148": [2.5, -1.01, -1.02], "In26": [1.3, -1.91, 1.81], "O197": [2.06, 0.62, -2.02], "O93": [-0.49, -2.79, 1.25], "Al181": [-3.22, 0.18, -0.16], "Al152": [0.87, 1.98, -2.48], "Zn49": [2.41, 1.43, 1.91], "O99": [0.09, 3.32, -1.34], "O69": [2.35, -2.8, -0.13], "Al155": [1.46, 3.73, -0.16], "Al170": [1.21, -3.94, -0.95], "O209": [4.24, -0.63, -0.7], "O63": [1.44, 1.52, 3.82], "O97": [-0.52, -4.2, -1.32], "O123": [3.17, -1.68, -2.86], "O249": [-2.75, 2.91, -2.26], "Al187": [-1.47, 4.08, -1.66], "In9": [-1.53, -4.45, 0.58], "O124": [2.22, 3.23, -2.68], "Ga15": [0.59, 3.21, 3.7], "O109": [4.37, 1.62, 1.92], "Al165": [-1.08, -4.17, -2.99], "O92": [-2.36, 4.76, -0.3], "O88": [2.03, 4.1, 2.89], "Al173": [3.68, 3.75, -1.98], "Zn51": [1.19, -5.34, 2.01], "Al190": [2.15, 3.14, -4.52], "O251": [-1.65, 5.11, -3.15], "Ga16": [3.55, 4.64, 3.78]}}], "higher_forms_with_the_passivant": {"charge +1": {"r²SCAN": [{"eV_higher": 0.24, "net_spin_moment_mu_B": 0, "new_bonds_angstrom": {"In28–F271": 2.23, "Al177–F271": 1.76}, "broken_bonds_angstrom": {"O97–Al187": 2.44, "Al165–O222": 2.73}}, {"eV_higher": 0.35, "net_spin_moment_mu_B": 0, "new_bonds_angstrom": {"In23–O127": 2.31, "In28–O231": 2.1, "In33–O242": 2.3, "In35–O65": 2.09, "Zn46–O77": 2.03, "Zn46–O94": 2.04, "Zn46–O128": 2.07, "Zn52–O126": 2.26, "O69–Al148": 1.99, "O73–Al151": 1.99, "O123–Al148": 2.08, "O139–Al141": 2.17, "Al148–O222": 2.05, "Al177–F271": 1.69}, "broken_bonds_angstrom": {"In28–O94": 3.98, "In33–O67": 3.33, "Zn46–O65": 3.75, "Zn46–O92": 2.73, "Zn46–O136": 3.99, "Zn49–O88": 3.06, "O89–Al143": 2.69, "O94–Al148": 4.53, "O97–Al187": 2.96, "O124–Al155": 2.8, "Al151–O233": 2.5, "Al165–O222": 3.35}}, {"eV_higher": 0.76, "net_spin_moment_mu_B": 0, "new_bonds_angstrom": {"In28–F271": 2.14, "O73–Al151": 2.01, "O93–Al177": 1.83, "O97–Al177": 2.11, "Al148–O222": 1.87, "Al177–F271": 1.78}, "broken_bonds_angstrom": {"In26–O76": 2.73, "Zn49–O80": 2.67, "O94–Al148": 3.48, "O97–Al187": 3.46, "O124–Al152": 2.64, "Al151–O233": 2.7, "Al165–O222": 3.52, "Al177–O267": 3.09}}]}}, "charges_tried_and_not_held_with_the_passivant": {"r²SCAN": {"0": "an electron lay in the stack's own empty states, wholly or in part"}}, "run_times": ["r²SCAN relaxation in our DFT code, 54 runs (269 to 271 atoms): 64 to 722 s each on 16 vCPUs (AMD EPYC, Intel Xeon).", "search of the defect's forms with the learned potential PET-MAD, 6 runs (269 to 271 atoms): 234 to 685 s each on 16 vCPUs (AMD EPYC, Intel Xeon).", "r²SCAN single point with a search for lower states in our DFT code, 7 runs (269 to 271 atoms): 129 to 491 s each on 16 vCPUs (AMD EPYC, Intel Xeon).", "r²SCAN rough single points on the proposed forms in our DFT code, 19 runs (269 to 271 atoms): 29 to 348 s each on 16 vCPUs (AMD EPYC, Intel Xeon).", "relaxations with a learned potential, and not DFT, 10 runs (269 to 271 atoms): 9 to 22 s each on one shared H100.", "HSE06 relaxation in our DFT code, 5 runs (269 to 270 atoms): 20 to 32 s each on one H200.", "HSE06 single point with a search for lower states in our DFT code (270 atoms): 598 s on 32 vCPUs (AMD EPYC).", "HSE06 single point with a search for lower states in our DFT code, 5 runs (269 to 271 atoms): 34 to 59 s each on one H200.", "HISS single point with a search for lower states in our DFT code, 4 runs (269 to 270 atoms): 64 to 81 s each on one H200.", "HISS single point with a search for lower states in our DFT code (270 atoms): 909 s on 32 vCPUs (Intel Xeon).", "TASK single point with a search for lower states in our DFT code, 4 runs (269 to 270 atoms): 136 to 319 s each on 16 vCPUs (AMD EPYC, Intel Xeon).", "HSE06 relaxation in our DFT code (271 atoms): 261 s on 16 vCPUs (AMD EPYC)."]}